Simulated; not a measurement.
{"formula": "Rb4Cu2BiAs", "space_group": "Amm2", "property": "refractive index and optical absorption", "method": {"name": "r²SCAN+rVV10 by independent particles, moved to HSE06's gap, without excitons, local fields, phonons or spin–orbit coupling", "program": "dft", "known_error": "In our tests on 54 crystals with direct gaps over 1.2 eV, it missed the refractive index measured below the gap by 3% on average, while Abbe numbers were about a quarter too high, and absorption near the edge was often only half the measured."}, "notes": ["If p, d or f levels of Bi form a band edge, spin–orbit coupling mixes them, which can brighten a weak or forbidden transition, though not one that parity forbids, and can shrink the spread between polarisations.", "The onsets share the error of HSE06's gap. In our tests on 56 compounds of Tl, Pb or Bi, HSE06 without spin–orbit coupling missed the measured gap by 0.5 eV on average, and was usually too wide."], "caution": "Some of these results are doubtful; see the notes after them.", "values": {"refractive_index_at_long_wavelengths": 2.57, "electronic_permittivity": 6.6, "refractive_index_at_589_nm": 3.28, "refractive_index_at_589_nm_by_polarisation": {"along a": 3.5, "along b": 2.89, "along c": 3.4}, "birefringence_at_long_wavelengths": 0.355, "birefringence_at_589_nm": 0.607, "abbe_number": null, "onset_of_direct_absorption_at_1_per_μm_eV": 2.11, "onset_above_band_gap_eV": 0.74, "onset_of_direct_absorption_at_10_per_μm_eV": 2.37, "direct_absorption_at_589_nm_per_μm": 0.99, "efficiency_of_an_ideal_solar_cell_0.5_μm_thick_by_direct_absorption_percent": 14.8}, "structure": {"cell": {"a": 6.43, "b": 10.833, "c": 7.703}, "sites": [["Rb", "4d", 0, 0.1584, 0], ["Rb", "4e", 0.5, 0.1735, 0.3245], ["Cu", "4c", 0.2945, 0, 0.6879], ["Bi", "2a", 0, 0, 0.4577], ["As", "2b", 0.5, 0, 0.9325]], "relaxed_in": "r²SCAN+rVV10", "starting_structure": "a calculated one from the Open Quantum Materials Database"}, "ground_state": {"method": "r²SCAN+rVV10", "program": "dft", "energy_above_hull_meV_per_atom": 35, "magnetic_order": "none"}, "notes_on_the_results": {"notes": ["Every transition is moved up by 0.35 eV, which makes the least direct gap 1.46 eV, as in HSE06. The band gap in HSE06 is 1.37 eV, and without phonons nothing is absorbed between the two.", "The transition across r²SCAN+rVV10's least direct gap, at Γ, is weak: its Kane energy 2|p|²/m is 0.02 eV, as a mean over polarisations (0.00 along a, 0.07 along b and 0.00 along c). The first transition at that point whose mean Kane energy is 1 eV or more lies 0.85 eV higher.", "Direct absorption that is under 1 per μm, but can still matter in a thick piece, begins at the least direct gap of 1.46 eV.", "Some polarisation reaches 1 per μm at 1.88 eV, and at 2.26 eV all of them do, a spread of 0.39 eV. By axis, it is first reached at 2.26 eV along a, 1.88 eV along b and 2.14 eV along c.", "Up to 8 eV, the mean ε₂, smoothed by 0.1 eV, has a peak of 11 at 3.1 eV.", "Light of 589 nm lies above the direct gap, so the index there is the real part of a complex one, which we haven't tested and which can change fast with the wavelength. The mean index rises by 0.7602 from 656 to 486 nm, for an Abbe number of 3.0, which doesn't count, since the crystal absorbs at or near those wavelengths.", "Sunlight (AM1.5G) offers 34.1 mA/cm² above the band gap of 1.37 eV, of which a film 500 nm thick on a mirror, with no reflection at its front, absorbs 15.3 by direct transitions. With only the radiative loss of a perfect absorber with that gap, a film's efficiency would be 14.8%.", "Spin–orbit coupling, which is left out, narrows the least direct gap by 0.12 eV, and may move the onsets by as much.", "The remaining notes are on the crystal's structure and ground state.", "At its size, the gap in r²SCAN+rVV10 is typically 20 to 40% too narrow, by our tests, and can be under half the real one."]}, "run_times": {"this_property": ["HSE06 single point (8 atoms, 64 k-points): 28 s on 16 vCPUs (Intel Xeon).", "r²SCAN+rVV10 single point with independent-particle optics (8 atoms, 72 k-points, 36-point k-mesh for the optics, 99 bands, k·p interpolation between the k-points): 88 s on 4 vCPUs (Intel Xeon).", "r²SCAN+rVV10 single point with independent-particle optics (8 atoms, 72 k-points, 1 k-point for the optics, 14 empty bands): 64 s on 4 vCPUs (Intel Xeon).", "Together these used 18 vCPU-minutes."]}}